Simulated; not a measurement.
{"formula": "SrAu2P", "space_group": "I-4m2", "property": "plasma frequency and Fermi velocity", "method": {"name": "r²SCAN", "program": "The DFT code and BoltzTraP2 26.3.1", "known_error": "In our tests on 28 metals, its plasma frequencies missed the measured ones by 13% in the median and were mostly too high, most of all in the magnets Fe and FeSn, at 1.7 and 2.6 times the measured."}, "notes": ["BoltzTraP2 interpolated the bands from 210 irreducible k-points. The sums over the Fermi surface are at 300 K, without spin–orbit coupling. The plasma frequency is Drude's, unscreened. All electrons are taken to have one mean free path λ, which isn't calculated. Correlations that make electrons heavier are left out."], "values": {"plasma_frequency_eV": 3.32, "rms_fermi_velocity_1e5_m_per_s": 4.2, "resistivity_times_mean_free_path_1e-16_ohm_m2": 21.0, "lowest_plasma_frequency_eV": 2.83, "highest_plasma_frequency_eV": 4.13, "resistivity_times_mean_free_path_along_best_axis_1e-16_ohm_m2": 16.2, "resistivity_times_mean_free_path_along_worst_axis_1e-16_ohm_m2": 24.6}, "structure": {"cell": {"a": 4.38, "c": 9.604}, "sites": [["Sr", "2a", 0, 0, 0], ["Au", "4e", 0, 0, 0.3533], ["P", "2c", 0, 0.5, 0.25]], "relaxed_in": "r²SCAN", "starting_structure": "a calculated one from the Alexandria database"}, "ground_state": {"method": "r²SCAN", "program": "dft", "energy_above_hull_meV_per_atom": 45, "magnetic_order": "none"}, "notes_on_the_results": {"notes": ["The plasma frequency is 2.83 eV in the ab plane and 4.13 along c, with a root mean square of 3.32. On their own k-mesh, these sums have 0.55 states per eV and atom at the Fermi level.", "The resistivity times λ is 24.6 × 10⁻¹⁶ Ω m² in the ab plane and 16.2 along c, with a harmonic mean of 21.0."]}, "run_times": {"this_property": ["r²SCAN single point with band energies, 3 runs (4 atoms, 512 k-points): from 12 s (bands at 89 k-points) to 22 s (bands at 320 k-points) on 4 vCPUs (AMD EPYC), summing to 53 s.", "BoltzTraP2, band interpolation and Boltzmann transport, 2 runs (4 atoms, 2 bands): 5 s (89 irreducible k-points) and 5 s (210 irreducible k-points) on 4 vCPUs (AMD EPYC).", "Together these used 4.2 vCPU-minutes."]}}